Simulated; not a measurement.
{"formula": "Rb4AgCu3F12", "space_group": "I4/mmm", "property": "altermagnetism and spin splitting", "method": {"name": "r²SCAN+U (U = 3 eV on Cu)", "program": "dft", "known_error": "Its classing of a given order agreed with a second analysis for all 137 antiferromagnets in our tests, so it is as sure as the calculated order and structure."}, "notes": ["In the calculated order, spins are opposed in all of the Cu2–Cu2 pairs at 4.14 Å and in none of the Cu1–Cu2 pairs at 4.20 Å. An element's sites are numbered as they come in the structure. The real crystal's pattern can be another.", "The remaining notes are on the crystal's structure and ground state.", "r²SCAN+U can choose the wrong magnetic order, or give one to a crystal that really has none.", "Where Cu is beyond divalent, the gap and the moments can be false: r²SCAN with a U gave both to LaCuO₃, whose films are paramagnetic metals (Wang et al., arXiv:2504.07369, 2025).", "With a U, an order of the d orbitals can distort a crystal far more than it really does."], "caution": "The crystal's structure or ground state is in some doubt; see the notes after the results.", "values": {"is_altermagnet": false, "largest_spin_moment_within_a_sphere_μB": 0.89}, "structure": {"cell": {"a": 8.392, "c": 8.286}, "sites": [["Rb", "8f", 0.25, 0.25, 0.25], ["Ag", "2a", 0, 0, 0], ["Cu", "2b", 0, 0, 0.5], ["Cu", "4c", 0, 0.5, 0], ["F", "4d", 0, 0.5, 0.25], ["F", "4e", 0, 0, 0.2469], ["F", "8i", 0.2773, 0, 0], ["F", "8j", 0.2685, 0.5, 0]], "relaxed_in": "r²SCAN+U (U = 3 eV on Cu)", "starting_structure": "a calculated one from the Alexandria database"}, "ground_state": {"method": "r²SCAN+U", "program": "dft", "energy_above_hull_meV_per_atom": 10, "magnetic_order": "antiferromagnetic"}, "notes_on_the_results": {"notes": ["It isn't an altermagnet, since a translation takes one spin's atoms to the other's, which makes the two spins' bands the same at every k-point. None of the orders that were searched is one.", "The remaining notes are on the crystal's structure and ground state.", "The crystal's relaxation began in space group Im-3m with 20 atoms in the primitive cell, and didn't keep that symmetry.", "The crystal has moments on Ag, which has no U, and in our tests on such compounds the gap in r²SCAN+U was typically a third of HSE06's."]}}